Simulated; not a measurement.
{"formula": "AgGaTeS", "space_group": "I2_12_12_1", "property": "phonon spectrum", "method": {"name": "harmonic phonons by finite displacements in r²SCAN+rVV10", "program": "Our DFT code for the forces and phonopy 4.13 for the interpolation, with our own scripts for the force constants and sums", "known_error": "In our tests of r²SCAN, 11 of 136 crystals with a measured structure had an imaginary mode, and in 7 crystals whose lowest mode was at 20i to 73i cm⁻¹, VASP's lay within 9 cm⁻¹ of it."}, "notes": ["The force constants are from frozen waves at 5 distinct wavevectors, on a superlattice that is at least 11 Å across.", "The LO–TO splitting is from Born charges and ε∞ found by perturbation theory in our DFT code with r²SCAN.", "The optical frequencies at Γ are without the shift of the longitudinal modes.", "The zone's boundary is listed only where a wave doubles the cell.", "The dispersion's lines are in the reciprocal axes of the conventional cell, and run from Γ up to the wave that doubles the primitive cell. A point with * is interpolated, which is least sure for the lowest branches, and can make a real mode imaginary. At ζ = 0 the longitudinal modes have their shift for that direction.", "A negative frequency is an imaginary one.", "Wavevectors q are in the reciprocal axes of the conventional cell.", "The values leave out spin–orbit coupling.", "The remaining notes are on the crystal's structure and ground state.", "r²SCAN+rVV10 puts Cu's and Ag's filled d levels too high, so such a compound's gap is typically 0.6 to 1.1 eV too narrow, and can close."], "caution": "Some of these results are doubtful; see the notes after them.", "structure": {"cell": {"a": 5.803, "b": 6.272, "c": 11.094}, "sites": [["Ag", "4c", 0, 0.25, 0.0898], ["Ga", "4c", 0, 0.25, 0.6168], ["Te", "4a", 0.2521, 0, 0.25], ["S", "4b", 0.25, 0.5513, 0]], "relaxed_in": "r²SCAN+rVV10", "starting_structure": "a calculated one from the Open Quantum Materials Database"}, "values": {"has_imaginary_modes": true, "most_imaginary_frequency_cm-1": -17, "most_imaginary_at": "Γ", "highest_frequency_cm-1": 350, "optical_frequencies_at_gamma_cm-1": [-17, 36, 54, 55, 75, 81, 113, 132, 132, 134, 148, 187, 198, 199, 207, 219, 225, 296, 304, 325, 330], "highest_longitudinal_frequency_at_gamma_cm-1": 350, "frequencies_at_zone_boundary_cm-1": {"q = (0, 0, 1)": [19, 35, 37, 38, 46, 52, 58, 73, 101, 108, 110, 129, 136, 156, 163, 195, 212, 216, 216, 236, 289, 317, 327, 346], "q = (0, 1/2, 1/2)": [23, 28, 44, 44, 53, 60, 63, 81, 101, 104, 119, 132, 135, 135, 177, 177, 201, 211, 228, 238, 298, 312, 332, 332], "q = (1/2, 1/2, 0)": [24, 25, 36, 38, 44, 47, 69, 72, 101, 107, 129, 130, 132, 145, 184, 189, 203, 216, 223, 228, 296, 306, 330, 337], "q = (1/2, 0, 1/2)": [27, 33, 36, 42, 56, 60, 74, 75, 96, 104, 125, 130, 131, 137, 174, 184, 204, 206, 224, 240, 299, 301, 332, 341]}, "dispersion_cm-1": {"(ζ, 0, 0)": {"ζ = 0": [-17, 0, 0, 0, 36, 54, 55, 75, 83, 114, 132, 132, 134, 148, 187, 198, 205, 207, 219, 230, 296, 304, 330, 350], "ζ = 1/4*": [3, 24, 27, 36, 43, 58, 62, 76, 83, 112, 128, 129, 136, 138, 189, 190, 201, 205, 223, 234, 298, 302, 331, 347], "ζ = 1/2*": [23, 32, 40, 43, 57, 63, 64, 79, 93, 110, 120, 126, 136, 137, 175, 183, 203, 207, 223, 241, 296, 304, 333, 341], "ζ = 3/4*": [24, 33, 39, 43, 52, 56, 62, 77, 101, 108, 113, 128, 135, 153, 165, 188, 207, 214, 218, 242, 290, 313, 331, 342], "ζ = 1": [19, 35, 37, 38, 46, 52, 58, 73, 101, 108, 110, 129, 136, 156, 163, 195, 212, 216, 216, 236, 289, 317, 327, 346]}, "(0, ζ, 0)": {"ζ = 0": [-17, 0, 0, 0, 36, 54, 55, 75, 81, 113, 132, 133, 134, 150, 187, 198, 199, 207, 225, 230, 296, 323, 325, 330], "ζ = 1/4*": [12, 20, 28, 42, 50, 54, 56, 71, 80, 111, 127, 133, 134, 146, 182, 187, 199, 209, 229, 232, 296, 322, 327, 329], "ζ = 1/2*": [29, 32, 39, 48, 50, 58, 64, 78, 94, 109, 117, 134, 134, 140, 172, 179, 202, 209, 230, 236, 296, 317, 328, 334], "ζ = 3/4*": [26, 38, 41, 42, 47, 48, 66, 74, 105, 108, 112, 131, 135, 147, 165, 186, 209, 210, 229, 234, 292, 317, 328, 341], "ζ = 1": [19, 35, 37, 38, 46, 52, 58, 73, 101, 108, 110, 129, 136, 156, 163, 195, 212, 216, 216, 236, 289, 317, 327, 346]}, "(0, 0, ζ)": {"ζ = 0": [-17, 0, 0, 0, 36, 54, 55, 75, 81, 113, 132, 132, 138, 148, 193, 198, 199, 213, 219, 225, 296, 304, 325, 349], "ζ = 1/4*": [-15, 12, 14, 26, 37, 54, 56, 72, 82, 111, 130, 131, 138, 150, 186, 198, 203, 214, 218, 227, 295, 306, 326, 349], "ζ = 1/2*": [-2, 21, 28, 39, 40, 54, 65, 66, 81, 110, 127, 131, 137, 153, 175, 197, 208, 216, 217, 231, 292, 310, 326, 348], "ζ = 3/4*": [17, 28, 39, 40, 41, 53, 61, 77, 85, 110, 119, 130, 137, 155, 166, 196, 211, 216, 216, 235, 290, 315, 327, 347], "ζ = 1": [19, 35, 37, 38, 46, 52, 58, 73, 101, 108, 110, 129, 136, 156, 163, 195, 212, 216, 216, 236, 289, 317, 327, 346]}}, "density_of_states": {"bin_width_cm-1": 20, "percent_of_modes": [1, 12, 11, 8, 3, 6, 13, 3, 3, 6, 8, 8, 0, 0, 4, 4, 7, 2], "percent_imaginary": 0.2}, "mean_frequency_cm-1": null, "zero_point_energy_meV_per_atom": null, "vibrational_entropy_J_per_K_mol_atoms": null, "isochoric_heat_capacity_J_per_K_mol_atoms": null}, "ground_state": {"method": "r²SCAN+rVV10", "program": "our DFT code", "energy_above_hull_meV_per_atom": 34, "magnetic_order": "none"}, "notes_on_the_results": {"notes": ["There are imaginary modes at 1 of the 5 wavevectors that were calculated. The lowest calculated mode is 17i cm⁻¹ at Γ. It has 72% of its kinetic energy on Ag and 16% on Te. Ag moves furthest. So the crystal would probably distort at 0 K, unless zero-point motion prevents it. Heat can make such a structure stable, which harmonic phonons can't show.", "The sums over the modes don't count as values, since they need every mode to be real. With every imaginary mode, which is 0.2% of all, taken as a real one of the same size, the sums over the zone give a mean frequency of 151 cm⁻¹, a zero-point energy of 28.0 meV per atom, and at 298 K an entropy of 40.6 and a heat capacity of 23.5 J/(K·mol of atoms). The lowest gap in the spectrum runs from 156 to 163 cm⁻¹."]}, "run_times": {"this_property": ["Our DFT code, r²SCAN+rVV10 single point, 15 runs (8 atoms, 128 k-points): 23 to 39 s each on 4 vCPUs (AMD EPYC), summing to 7.5 min.", "Our DFT code, r²SCAN+rVV10 single point, 44 runs (16 atoms, 64 k-points): 15 to 35 s each on 16 vCPUs (AMD EPYC), summing to 14 min.", "Our DFT code, r²SCAN DFPT permittivity and Born charges with their ground state (8 atoms, 128 k-points, 432-point k-mesh for the density and further k-points of its own for the field's response): 66 s on 16 vCPUs (AMD EPYC).", "phonopy, phonon spectrum and thermal properties from given force constants (8 atoms): 2 s on 4 vCPUs (AMD EPYC).", "phonopy, phonon density of states from given force constants (8 atoms): 2 s on 4 vCPUs (AMD EPYC).", "phonopy, phonon dispersion from given force constants (8 atoms): 2 s on 4 vCPUs (AMD EPYC).", "Together these used 4.5 vCPU-hours."]}}